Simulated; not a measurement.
{"formula": "Na3Ca3OsO8", "space_group": "R-3m", "property": "band gap", "method": {"name": "HSE06, without phonons or spin–orbit coupling", "program": "dft", "known_error": "In our one test on a magnet of a 4d or 5d metal HSE06's gap was about 2 eV wider than the measured one, and in 44 magnetic insulators of 3d metals it missed by 0.7 eV on average."}, "notes": ["The least direct gap is taken within one spin.", "HSE06 with spin–orbit coupling isn't set up here for magnets.", "Spin–orbit coupling, which is left out, may change this gap.", "An atomic sphere holds only a third to three quarters of a 4d or 5d ion's spin.", "Coordinates of k are in the reciprocal axes of the conventional cell.", "The remaining notes are on the crystal's structure and ground state.", "The magnetic orders were compared without spin–orbit coupling, which is strong on Os, and can change which is lowest.", "r²SCAN can choose the wrong magnetic order, or give one to a crystal that really has none."], "caution": "Some of these results are doubtful; see the notes after them.", "values": {"band_gap_eV": 1.22, "gap_type": "indirect", "valence_top_at": "zone-boundary point k = (0.5, 0, 0.5)", "conduction_bottom_at": "Γ", "least_direct_gap_eV": 1.28, "least_direct_gap_at": "zone-boundary point k = (0.5, 0, 0.5)", "band_gap_with_spin_orbit_eV": null, "sizes_of_the_largest_moments_within_atomic_spheres_μB": {"Os": 0.45}}, "structure": {"cell": {"a": 6.677, "c": 16.344}, "sites": [["Na", "9d", 0.5, 0, 0.5], ["Ca", "9e", 0.5, 0, 0], ["Os", "3a", 0, 0, 0], ["O", "6c", 0, 0, 0.26], ["O", "18h", 0.1358, 0.8642, 0.0653]], "relaxed_in": "r²SCAN", "starting_structure": "a calculated one from the Alexandria database"}, "ground_state": {"method": "r²SCAN", "program": "dft", "energy_above_hull_meV_per_atom": 49, "band_gap_eV": 0.09, "band_gap_with_spin_orbit_eV": 0.0, "magnetic_order": "ferromagnetic", "kind_of_order_is_decided_in_this_method": false}, "notes_on_the_results": {"notes": ["Both edges belong to the majority spin.", "HSE06's state is the lower of two that were found with the d or f orbitals filled differently, by 19 meV per atom.", "HSE06 can hold up moments and open a false gap in a compound of a 4d or 5d metal that is really a metal, as many ruthenates and molybdates are.", "The remaining notes are on the crystal's structure and ground state.", "The magnetic order is undecided, since the lowest states are too close to rank with confidence."]}, "run_times": {"this_property": ["HSE06 single point with band energies (15 atoms, 3×3×3 k-mesh, bands at 4 k-points, spin-polarised): 73 s on 16 vCPUs (Intel Xeon).", "PBEsol+U single point, 2 runs (15 atoms, 16 k-points, spin-polarised): 6 to 7 s each on 4 vCPUs (Intel Xeon).", "PBEsol+U search for the lowest filling of the orbitals (15 atoms, 16 k-points, spin-polarised, light settings): 69 s on 4 vCPUs (Intel Xeon).", "HSE06 single point with band energies, 2 runs (15 atoms, 3×3×3 k-mesh, spin-polarised): 49 s (bands at 4 k-points) and 63 s (bands at 7 k-points) on 16 vCPUs (Intel Xeon).", "Together these used 55 vCPU-minutes."]}}